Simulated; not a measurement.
{"formula": "Sr2CaSn2", "space_group": "C2/m", "property": "band gap", "method": {"name": "HSE06, without phonons or spin–orbit coupling, but for the values that name the coupling", "program": "dft", "known_error": "In our tests HSE06 closed several narrow gaps, of up to 0.3 eV, and an optical one of 0.75 eV. A zero can also be false where the real crystal has a lower symmetry."}, "structure": {"cell": {"a": 13.31, "b": 5.12, "c": 12.116, "beta": 120.08}, "sites": [["Sr", "4i", 0.0187, 0, 0.1825], ["Sr", "4i", 0.1783, 0, 0.5929], ["Ca", "4i", 0.2879, 0, 0.1346], ["Sn", "4i", 0.3704, 0, 0.9253], ["Sn", "4i", 0.4701, 0, 0.6064]], "relaxed_in": "r²SCAN", "starting_structure": "a calculated one from the Alexandria database"}, "values": {"band_gap_eV": 0.0, "band_gap_with_spin_orbit_eV": 0.0}, "ground_state": {"method": "r²SCAN", "program": "dft", "energy_above_hull_meV_per_atom": 91, "band_gap_eV": 0.0, "band_gap_with_spin_orbit_eV": 0.0, "magnetic_order": "none"}, "notes_on_the_results": {"notes": ["The valence and conduction bands overlap, by at least 0.14 eV.", "When HSE06 is made self-consistent with spin–orbit coupling, any gap is still under 0.05 eV."]}, "run_times": {"this_property": ["HSE06 single point with band energies (10 atoms, 48 k-points, bands at 6 k-points): 36 s on 16 vCPUs (Intel Xeon).", "HSE06+SOC single point with band energies (10 atoms, 48 k-points, bands at 1 k-point): 3.5 min on 32 vCPUs (Intel Xeon).", "Together these used 2.0 vCPU-hours."]}}